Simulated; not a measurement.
{"formula": "HfS2", "space_group": "R-3m", "property": "point defect", "of": {"defect": "interstitial H"}, "method": {"name": "HSE06 supercell at one k-point, with the atoms held where r²SCAN+rVV10 left them after a search in PBEsol, and corrected for its size", "program": "VASP 6.6.1, with our DFT code for the band gap and the permittivities, and pydefect 0.10.1 for the correction", "known_error": "Hydrogen's levels were 0.09 eV from measured ones on average in eight semiconductors."}, "notes": ["Charges from +1 to −1 were calculated, in a supercell of 48 atoms whose images lie 9.6 Å apart. There, at one mean-value k-point, away from Γ, VASP relaxed 13 defect structures with PBEsol, and then, with r²SCAN+rVV10, the best at each charge that the defect held. A relaxation stops, often at its first step in the second functional, once it is predicted to gain under 4 meV more in the first or 8 meV in the second, and that gain is counted. One that runs out of steps may have up to 50 meV left. The size correction (after Kumagai and Oba) uses a static permittivity of 5 to 36 by axis.", "VASP then ran HSE06 on three of the defect's structures and on the perfect cell, with the atoms held. Those are the states that were stable in r²SCAN or might become so, and the hybrid hasn't tested any other charge. The valence-band top is the perfect cell's highest level, moved by r²SCAN's step from its k-point to the true top, and the gap of 1.8 eV is HSE06's by our DFT code. These values leave out spin–orbit coupling, which hardly changes the ground state's gap.", "Only its likeliest places were calculated, so a lower one may have been missed. Only the nearest neighbours are listed, so longer bonds may be left out.", "A shallow level's depth isn't the hybrid's own, since the model takes its mass and permittivity from the study in r²SCAN.", "The remaining notes are on the crystal's structure and ground state.", "The gap in r²SCAN+rVV10 is typically 20 to 30% too narrow, by our tests."], "values": {"host_band_gap_eV": 1.82, "stable_charges": [1, 0], "transition_levels": [{"charges": "+1/0", "above_valence_band_eV": 1.8, "below_conduction_band_eV": 0.02, "kind": "shallow donor"}]}, "structure": {"cell": {"a": 3.632, "c": 35.655}, "sites": [["Hf", "6c", 0, 0, 0.0824], ["S", "6c", 0, 0, 0.2106], ["S", "6c", 0, 0, 0.3755]], "relaxed_in": "r²SCAN+rVV10", "starting_structure": "a calculated one from the Alexandria database"}, "ground_state": {"method": "r²SCAN+rVV10", "program": "our DFT code", "energy_above_hull_meV_per_atom": 0, "magnetic_order": "none"}, "notes_on_the_results": {"notes": ["As the Fermi level rises through the gap, the defect's charge goes from +1 to 0. (+1/0) is shallow: no deeper state of its electron was found, and a hydrogen-like model with a calculated band mass of 0.56 free-electron masses binds it by roughly 0.021 eV. No negative state was found to be stable in the gap (though the crossing (+1/−1) lies only 0.02 eV inside the conduction band).", "Counting from the valence-band top, the study from r²SCAN+rVV10's energies, in the same gap, has (+1/−1) at 1.79 eV.", "At a charge of +1, it has 1 S at 1.33 Å."]}, "run_times": {"this_property": ["Our DFT code, r²SCAN single point, 2 runs (6 atoms): 6 s (100 k-points) and 9 s (338 k-points) on 4 vCPUs (AMD EPYC).", "Our DFT code, r²SCAN single point with band energies, 4 runs (6 atoms): from 6 s (100 k-points, bands at 39 k-points) to 9 s (100 k-points, bands at 61 k-points) on 4 vCPUs (AMD EPYC), summing to 29 s.", "Our DFT code, HSE06 single point with band energies, 2 runs (6 atoms, 128 k-points): 23 s (bands at 1 k-point) and 40 s (bands at 2 k-points) on 16 vCPUs (AMD EPYC).", "Our DFT code, r²SCAN DFPT Γ-point phonons, permittivity and Born charges with their ground state (6 atoms, 128 k-points, further k-points of its own for the field's response): 25 s on 16 vCPUs (AMD EPYC).", "pydefect, finite-size charge corrections, 16 runs: 2 to 3 s each on 4 vCPUs, summing to 39 s.", "Its runs, timed or not, include those on the perfect crystal, and the semilocal search for the defect's structures."]}}